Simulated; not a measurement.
{"formula": "MgCdSe2", "space_group": "P3m1", "property": "electric field gradients and quadrupole couplings", "method": {"name": "r²SCAN+rVV10", "program": "dft", "known_error": "In our tests on 74 crystals, 83 quadrupole couplings of various elements lay typically 10% from the measured ones, and within 25% four times in five, though small ones can be far off."}, "notes": ["The gradients are for atoms at rest. Vzz is the tensor's principal value of largest size. A coupling is the size of eQVzz/h, for the isotope's tabulated quadrupole moment Q (Stone, IAEA, INDC(NDS)-0833, 2021). A site's number counts its element's sites in the structure's order.", "The remaining notes are on the crystal's structure and ground state.", "The gap in r²SCAN+rVV10 is typically 20 to 30% too narrow, by our tests."], "caution": "The crystal's structure or ground state is in some doubt; see the notes after the results.", "structure": {"cell": {"a": 4.071, "c": 6.84}, "sites": [["Mg", "1a", 0, 0, 0], ["Cd", "1b", "1/3", "2/3", 0.4689], ["Se", "1b", "1/3", "2/3", 0.8419], ["Se", "1c", "2/3", "1/3", 0.2776]], "relaxed_in": "r²SCAN+rVV10", "starting_structure": "a calculated one from the Alexandria database"}, "values": {"sites": {"Mg": {"Vzz_1e21_V_per_m2": 1.33, "asymmetry": 0.0, "Vzz_axis": "along c", "isotope": "25Mg", "quadrupole_coupling_size_MHz": 6.41, "highest_NQR_line_MHz": 1.92}, "Cd": {"Vzz_1e21_V_per_m2": -8.79, "asymmetry": 0.0}, "Se1": {"Vzz_1e21_V_per_m2": 15.4, "asymmetry": 0.0}, "Se2": {"Vzz_1e21_V_per_m2": -2.94, "asymmetry": 0.0}}}, "ground_state": {"method": "r²SCAN+rVV10", "program": "dft", "energy_above_hull_meV_per_atom": 72, "magnetic_order": "none"}, "notes_on_the_results": {"notes": ["The remaining notes are on the crystal's structure and ground state.", "Another structure of this formula, one built by analogy in space group P-4m2, lies 58 meV per atom below the crystal."]}, "run_times": {"this_property": ["r²SCAN+rVV10 single point with electric field gradients (4 atoms, 450 k-points): 18 s on 4 vCPUs (Intel Xeon)."]}}